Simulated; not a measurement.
{"formula": "LaAgGeTe3", "space_group": "P2_1/m", "property": "lattice thermal conductivity", "of": {"temperature_K": 300}, "method": {"name": "the phonons' Boltzmann equation with three-phonon, four-phonon and isotope scattering, and wave-like tunnelling between branches, on forces from r²SCAN+rVV10", "program": "The DFT code, phono3py 4.13 and FourPhonon 1.3, with our own scripts for the force constants", "known_error": "In our test of r²SCAN near 300 K on 7 crystals with such strongly damped phonons, it was typically a factor of 1.4 from the measured value, and mostly too low."}, "notes": ["The crystal is taken as perfectly ordered, and any mixing of its elements on one kind of site, as in a solid solution, would usually lower the conductivity, and greatly if their masses differ widely.", "The conductivity is a mean over directions, for the perfect lattice as it is at 0 K, whether or not that survives to this temperature.", "The force constants were fitted to the forces in 118 randomly displaced supercells, with Born charges found by perturbation theory with r²SCAN.", "The strongest bonds set the cubic forces' share, which says little of a loosely held atom.", "The carriers' medians are weighted by the heat that each mode carries, and that of the free path needn't be the product of the other two. These medians follow whichever modes still carry the heat, so more scattering can raise them.", "Branches are counted from the lowest at each wavevector.", "The phonons' mesh has 735 wavevectors, and a listed mode's share of the heat is that of all its equivalent wavevectors together. The modes nearest Γ also stand for the longer waves that the mesh misses, so their shares, and those of the lowest frequencies, depend on the mesh.", "Tunnelling between branches is in the conductivity, and is left out of the shares of the heat and of the medians.", "An element's sites are numbered in the order in which the structure lists them.", "Wavevectors q are in the reciprocal axes of the conventional cell.", "The values leave out spin–orbit coupling.", "The remaining notes are on the crystal's structure and ground state.", "r²SCAN+rVV10 puts Cu's and Ag's filled d levels too high, so such a compound's gap is typically 0.6 to 1.1 eV too narrow, and can close."], "caution": "Some of these results are doubtful; see the notes after them.", "values": {"conductivity_W_per_m_K": 0.93, "conductivity_by_axis_W_per_m_K": {"a": 0.71, "b": 1.3, "c": 0.82}, "principal_conductivities_W_per_m_K": [0.66, 0.83, 1.3], "isotopically_pure_conductivity_W_per_m_K": 0.94, "conductivity_in_100_nm_grains_W_per_m_K": 0.76, "conductivity_by_axis_within_one_100_nm_grain_W_per_m_K": {"a": 0.57, "b": 1.1, "c": 0.61}, "frequency_below_which_heat_is_carried_in_100_nm_grains_cm-1": {"50%": 36, "90%": 100}, "percent_of_heat_by_the_lowest_three_branches_in_100_nm_grains": 59, "lattice_thermal_diffusivity_mm2_per_s": 0.67, "isochoric_heat_capacity_MJ_per_m3_K": 1.39, "heat_carriers": {"median_free_path_nm": 15, "median_speed_km_per_s": 1.5, "median_lifetime_ps": 9.0, "percent_of_heat_capacity_that_carries_half_the_heat": 0.82}, "frequency_below_which_heat_is_carried_cm-1": {"50%": 27, "90%": 94}, "percent_of_heat_by_frequency_cm-1": {"0 to 20": 33, "20 to 40": 34, "40 to 60": 13, "60 to 80": 5, "80 to 100": 7, "100 to 120": 4, "over 120": 3}, "percent_of_heat_by_branch": {"1": 26, "2": 22, "3": 19, "4": 5, "5": 3, "6": 2, "7 to 36": 22}, "modes_that_carry_the_most_heat": [{"branch": 1, "at": "q = (0, 0, 1/7)", "equivalent_wavevectors": 2, "frequency_cm-1": 8, "speed_km_per_s": 1.5, "lifetime_ps": 190, "percent_of_heat": 3.1}, {"branch": 1, "at": "q = (1/7, 0, 0)", "equivalent_wavevectors": 2, "frequency_cm-1": 9, "speed_km_per_s": 1.7, "lifetime_ps": 120, "percent_of_heat": 2.8}, {"branch": 3, "at": "q = (1/7, 0, −1/7)", "equivalent_wavevectors": 2, "frequency_cm-1": 22, "speed_km_per_s": 3.3, "lifetime_ps": 29, "percent_of_heat": 2.5}, {"branch": 2, "at": "q = (1/7, 1/15, 0)", "equivalent_wavevectors": 4, "frequency_cm-1": 13, "speed_km_per_s": 1.8, "lifetime_ps": 50, "percent_of_heat": 2.2}, {"branch": 3, "at": "q = (0, 1/15, 0)", "equivalent_wavevectors": 2, "frequency_cm-1": 18, "speed_km_per_s": 3.5, "lifetime_ps": 21, "percent_of_heat": 2.0}, {"branch": 1, "at": "q = (1/7, 1/15, 0)", "equivalent_wavevectors": 4, "frequency_cm-1": 11, "speed_km_per_s": 1.5, "lifetime_ps": 66, "percent_of_heat": 2.0}, {"branch": 3, "at": "q = (0, 1/15, 1/7)", "equivalent_wavevectors": 4, "frequency_cm-1": 24, "speed_km_per_s": 3.3, "lifetime_ps": 14, "percent_of_heat": 2.0}, {"branch": 1, "at": "q = (0, 1/15, 0)", "equivalent_wavevectors": 2, "frequency_cm-1": 9, "speed_km_per_s": 1.8, "lifetime_ps": 81, "percent_of_heat": 2.0}], "heat_capacity_weighted_anharmonic_linewidth_percent_of_frequency": 4.7, "cubic_forces_at_classical_thermal_displacements_percent_of_harmonic": 24, "four_phonon_percent_of_heat_carrying_phonons_scattering": 11, "tunnelling_percent_of_conductivity": 21}, "structure": {"cell": {"a": 8.71, "b": 4.312, "c": 9.617, "beta": 103.24}, "sites": [["Ag", "2e", 0.0816, 0.25, 0.079], ["La", "2e", 0.1848, 0.25, 0.7436], ["Ge", "2e", 0.6651, 0.25, 0.6423], ["Te", "2e", 0.1004, 0.25, 0.3771], ["Te", "2e", 0.5694, 0.25, 0.344], ["Te", "2e", 0.7354, 0.25, 0.9932]], "relaxed_in": "r²SCAN+rVV10", "starting_structure": "a calculated one from the Alexandria database"}, "ground_state": {"method": "r²SCAN+rVV10", "program": "dft", "energy_above_hull_meV_per_atom": 63, "magnetic_order": "none"}, "notes_on_the_results": {"notes": ["The direction of the lowest principal value lies 18° from the normal to b and c.", "The conductivity would be 12% higher without four-phonon scattering, and unchanged in the relaxation-time approximation.", "Our own correction for the longest sound waves, which phono3py's mesh samples poorly, gives 11% of the conductivity.", "The grains' walls are taken to scatter every phonon. The conductivity in grains includes 0.20 W/(m K) of tunnelling, which was calculated again with the walls' scattering added to the modes' widths. The values by axis within one grain include tunnelling.", "Tunnelling isn't calculated again for the mean values without four-phonon scattering and with one isotope of each element, but is held at 0.20 W/(m K).", "By the fitted force constants, the lowest optical mode at Γ is 34 cm⁻¹, moving the atoms mostly along a, with 48% of its kinetic energy on Te (29% on Te3 and 12% on Te1) and 39% on Ag; and the lowest mode of the waves that double the cell, at q = (1/2, 0, 1/2), is 17 cm⁻¹, with 50% of its kinetic energy on Te (33% on Te3 and 14% on Te2) and 37% on Ag. Under 40 cm⁻¹ the fit can be off by tens of cm⁻¹, and can hide a weak instability. A mode can be low because its atoms are heavy, so these shares needn't show which atom is held most loosely.", "At 300 K its phonons are strongly damped. Heat then also shifts their frequencies, which is left out, and can change the value by a third or more.", "A separate calculation of its harmonic spectrum, by frozen waves, found no imaginary mode at its own wavevectors."]}, "run_times": {"this_property": ["Drawing of randomly displaced supercells: 1 s on 4 vCPUs (Intel Xeon).", "r²SCAN+rVV10 single point, 122 runs: from 8 s (36 atoms, 2×2×2 k-mesh) to 2.1 min (60 atoms, 18 k-points) on 16 vCPUs, summing to 55 min.", "r²SCAN DFPT permittivity and Born charges with their ground state (12 atoms, 72 k-points, further k-points of its own for the field's response): 97 s on 16 vCPUs (Intel Xeon).", "phono3py and FourPhonon, phonon Boltzmann transport with three-phonon scattering and randomly sampled four-phonon processes, after a fit of force constants to given forces (12 atoms, 735 three-phonon q-points): 8.8 min on 16 vCPUs (Intel Xeon).", "Together these used 17 vCPU-hours."]}}